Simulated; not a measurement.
{"formula": "Ca2CuZn2Sb3", "space_group": "P6_3/mmc", "property": "band gap", "method": {"name": "HSE06, without phonons or spin–orbit coupling, but for the values that name the coupling", "program": "dft", "known_error": "In our tests on 80 compounds of Cu or Ag, HSE06 missed the measured gap by 0.35 eV on average, and was usually too narrow."}, "notes": ["The change that spin–orbit coupling makes to the gap is from HSE06 made self-consistent with it."], "caution": "Some of these results are doubtful; see the notes after them.", "structure": {"cell": {"a": 4.424, "c": 22.916}, "sites": [["Ca", "4e", 0, 0, 0.1612], ["Cu", "2c", "1/3", "2/3", 0.25], ["Zn", "4f", "1/3", "2/3", 0.5428], ["Sb", "2d", "1/3", "2/3", 0.75], ["Sb", "4f", "1/3", "2/3", 0.078]], "relaxed_in": "r²SCAN+rVV10", "starting_structure": "a calculated one, made by putting other elements into a structure from the Materials Project or the Crystallography Open Database and relaxing it with the learned potential PET-OMat"}, "values": {"band_gap_eV": 0.31, "gap_type": "direct", "valence_top_at": "Γ", "conduction_bottom_at": "Γ", "least_direct_gap_eV": 0.31, "band_gap_with_spin_orbit_eV": 0.1, "least_direct_gap_with_spin_orbit_eV": 0.1}, "ground_state": {"method": "r²SCAN+rVV10", "program": "dft", "energy_above_hull_meV_per_atom": 0, "band_gap_eV": 0.0, "band_gap_with_spin_orbit_eV": 0.0, "magnetic_order": "none"}, "notes_on_the_results": {"notes": ["In so narrow a gap the coupling may have inverted the bands, which this calculation doesn't check.", "The remaining notes are on the crystal's structure and ground state.", "The ground state's bands, in r²SCAN+rVV10, touch or overlap only slightly, and that functional can close a real gap."]}, "run_times": {"this_property": ["HSE06 single point with band energies, 8 runs (16 atoms): from 29 s (16 k-points, bands at 4 k-points) to 2.3 min (72 k-points, bands at 2 k-points) on 16 vCPUs (Intel Xeon), summing to 7.7 min.", "HSE06+SOC single point with band energies, 3 runs (16 atoms, 25 k-points): from 5.1 min (bands at 2 k-points) to 8.5 min (bands at 3 k-points) on 16 vCPUs (Intel Xeon), summing to 20 min.", "Together these used 7.4 vCPU-hours."]}}